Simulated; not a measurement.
{"material": "amorphous Al₀.₅Ge₀.₅O₁.₅N₀.₁₇ on GaN", "family": "amorphous insulators on GaN and silicon carbide", "design": {"channel": "GaN", "host": "Al", "guest": "Ge", "share": 0.5, "nitrogen": 0.1}, "what": "one cell of amorphous Al₀.₅Ge₀.₅O₁.₅N₀.₁₇", "formula": "Al23Ge23N7O70", "method": "Quenched from the melt with the learned potential PET-MAD, which also gave the vibrations, and relaxed with its cell in r²SCAN (our DFT code). The gap with vibrations is from one snapshot, so its difference from the gap at rest is noisy. A gap is at Γ. It passes over one filled level for every 20 anions, and up to as many empty ones that are spread over fewer than ten atoms. The optical permittivity is from r²SCAN in VASP.", "check_against_measurements": {"summary": "Barriers for holes were compared with 18 photoemission values from three groups, mostly of simple oxides on GaN. A change of insulator within one group's values was 0.63 eV off, against 1.03 eV for predicting no change, but among the metal oxides alone it was hardly better than predicting no change. Barriers for electrons failed the same check (1.6 eV off, no better than no change), and oxynitrides, the interface's own dipole and the other properties are unchecked.", "properties": {"barrier for holes": {"bar": "missed, with an error in a change of 0.63 eV, where 0.5 was allowed and predicting no change gives 1.03", "least_change_taken_as_resolved": "0.65 eV"}}, "failed": {"barrier for electrons": "an error in a change of 1.63 eV, against a bar of 0.50 and 1.60 for predicting no change"}}, "known_limit": "Against 12 measured cases on GaN and SiC, ten of this method's conduction edges were within about 0.8 eV, as often high as low. MgO's was about 3 eV too low, and that of an oxide of Al and Ti 1.5 eV too high. So a change in the barrier for electrons between insulators was no better than predicting none.", "caveats": ["By our own rule, a cell is partly crystallised if its cations' strongest Bragg peak is over half a perfect crystal's. Glassy ones have 0.15 to 0.4 of it, and some lie between.", "The hybrid's gaps of these glasses can miss those of real films by about 2 eV either way. Silica's is 9.9 eV against a measured 8.9 (Afanas'ev and Stesmans, 2000), and MgO's barriers on GaN are 2.3 eV for holes and 0.1 for electrons, against a measured 1.2 and 2.8 (Supardan and colleagues, 2019)."], "quench_ps": 14.1, "partly_crystallised": false, "density_g_cm3": 3.388, "optical_permittivity_zz": 2.793, "gap_ev": {"r2scan": 3.323, "hse06": 4.481, "dielectric_dependent_pbe0": 6.314, "dielectric_dependent_pbe0_with_vibrations": 6.032}, "cations": {"Al": {"anions_around": 4.13, "median_bond_angstrom": 1.799}, "Ge": {"anions_around": 3.957, "median_bond_angstrom": 1.765}}, "largest_force_left_ev_angstrom": 0.037, "structure_from_learned_potential": {"lattice_angstrom": [[11.948, 0.0, 0.0], [0.0, 11.948, 0.0], [0.0, 0.0, 11.948]], "sites_fractional": [["O", 0.5219, 0.089, 0.114], ["O", 0.3019, 0.5907, 0.3154], ["Ge", 0.9985, 0.1756, 0.1345], ["O", 0.8605, 0.1177, 0.43], ["Ge", 0.3551, 0.582, 0.7662], ["O", 0.8199, 0.3836, 0.4704], ["O", 0.6596, 0.2231, 0.4938], ["Al", 0.2763, 0.4257, 0.5921], ["Al", 0.7925, 0.5123, 0.4041], ["O", 0.7595, 0.6584, 0.3846], ["O", 0.3793, 0.323, 0.5336], ["O", 0.9959, 0.2369, 0.8182], ["Ge", 0.4295, 0.8378, 0.3629], ["Al", 0.184, 0.6134, 0.3971], ["O", 0.1925, 0.7298, 0.4954], ["Al", 0.5075, 0.9751, 0.8543], ["O", 0.9425, 0.3132, 0.1199], ["O", 0.8645, 0.6728, 0.7641], ["O", 0.4936, 0.8708, 0.9656], ["Al", 0.9323, 0.2949, 0.704], ["O", 0.9842, 0.5646, 0.0961], ["O", 0.8756, 0.4943, 0.2807], ["O", 0.789, 0.5903, 0.9597], ["Ge", 0.5848, 0.1242, 0.5889], ["O", 0.2304, 0.788, 0.9354], ["O", 0.4677, 0.0921, 0.5032], ["Al", 0.1284, 0.9116, 0.6892], ["O", 0.9703, 0.7734, 0.9372], ["N", 0.3157, 0.1724, 0.3317], ["N", 0.4537, 0.525, 0.1331], ["O", 0.5978, 0.688, 0.0652], ["Al", 0.0993, 0.4683, 0.8121], ["Ge", 0.1972, 0.8762, 0.4823], ["O", 0.0197, 0.6178, 0.5856], ["O", 0.5046, 0.3054, 0.2475], ["O", 0.7141, 0.4286, 0.1265], ["Al", 0.7432, 0.6702, 0.8438], ["Ge", 0.6472, 0.568, 0.6296], ["O", 0.8378, 0.3678, 0.9312], ["O", 0.1324, 0.1919, 0.1866], ["Al", 0.6225, 0.3875, 0.241], ["O", 0.0019, 0.1514, 0.9929], ["Ge", 0.5883, 0.0044, 0.2134], ["O", 0.6495, 0.0076, 0.8662], ["O", 0.6328, 0.6332, 0.7579], ["O", 0.5914, 0.4487, 0.9328], ["Ge", 0.1225, 0.2381, 0.559], ["O", 0.1236, 0.7657, 0.7279], ["Ge", 0.6146, 0.6405, 0.3888], ["O", 0.1746, 0.3409, 0.6518], ["Al", 0.1046, 0.5194, 0.0239], ["O", 0.2155, 0.5344, 0.5215], ["Al", 0.8732, 0.886, 0.9211], ["Ge", 0.3939, 0.0845, 0.0359], ["O", 0.4164, 0.6041, 0.8932], ["O", 0.0766, 0.5946, 0.8959], ["O", 0.638, 0.4925, 0.3485], ["N", 0.5126, 0.7152, 0.3075], ["O", 0.274, 0.3777, 0.2166], ["Ge", 0.9366, 0.0357, 0.3421], ["Al", 0.9533, 0.614, 0.2356], ["O", 0.2167, 0.1788, 0.8988], ["O", 0.5733, 0.6454, 0.53], ["O", 0.4796, 0.8996, 0.7347], ["O", 0.9717, 0.4478, 0.7286], ["Al", 0.9056, 0.6625, 0.018], ["Ge", 0.3084, 0.5182, 0.1915], ["O", 0.429, 0.0865, 0.897], ["N", 0.1095, 0.3853, 0.9482], ["O", 0.2185, 0.5676, 0.092], ["Ge", 0.9123, 0.5778, 0.6678], ["O", 0.6691, 0.0726, 0.3074], ["O", 0.085, 0.0429, 0.3554], ["Al", 0.3313, 0.8406, 0.0226], ["Ge", 0.7268, 0.3373, 0.5711], ["Al", 0.1574, 0.6522, 0.6226], ["N", 0.6112, 0.4251, 0.6103], ["O", 0.0632, 0.6308, 0.3221], ["O", 0.7918, 0.5605, 0.5819], ["O", 0.095, 0.9993, 0.7948], ["O", 0.8837, 0.9409, 0.0542], ["O", 0.209, 0.5489, 0.7378], ["O", 0.3563, 0.695, 0.6729], ["Al", 0.8361, 0.3771, 0.1981], ["Ge", 0.6241, 0.8262, 0.023], ["O", 0.4653, 0.8364, 0.5057], ["Al", 0.2473, 0.2987, 0.9675], ["Ge", 0.1621, 0.1674, 0.3277], ["O", 0.2329, 0.1363, 0.5481], ["O", 0.306, 0.9762, 0.069], ["O", 0.737, 0.8017, 0.9223], ["Ge", 0.4029, 0.8332, 0.6369], ["O", 0.872, 0.7267, 0.1555], ["N", 0.6858, 0.0198, 0.6153], ["O", 0.8897, 0.901, 0.3034], ["O", 0.526, 0.217, 0.6853], ["O", 0.0787, 0.9265, 0.5479], ["O", 0.9906, 0.2116, 0.5999], ["O", 0.8613, 0.9569, 0.7945], ["O", 0.3549, 0.394, 0.9416], ["Al", 0.1087, 0.7409, 0.8759], ["Al", 0.0891, 0.1256, 0.8637], ["Al", 0.7305, 0.4501, 0.9797], ["Ge", 0.3563, 0.1818, 0.4792], ["O", 0.3749, 0.7601, 0.1346], ["O", 0.741, 0.2955, 0.2793], ["O", 0.3384, 0.2175, 0.0828], ["O", 0.3925, 0.4586, 0.689], ["N", 0.6771, 0.8953, 0.1476], ["O", 0.79, 0.2858, 0.6889], ["O", 0.2729, 0.9043, 0.6171], ["Al", 0.7405, 0.1786, 0.3714], ["Al", 0.9662, 0.3045, 0.9515], ["O", 0.1163, 0.2773, 0.4151], ["O", 0.9035, 0.105, 0.2137], ["Al", 0.4872, 0.3497, 0.6439], ["Ge", 0.4602, 0.4861, 0.9799], ["Ge", 0.8305, 0.8741, 0.1714], ["Ge", 0.4861, 0.6735, 0.1616], ["Ge", 0.7344, 0.007, 0.7499], ["Ge", 0.3691, 0.2664, 0.2225], ["O", 0.4742, 0.9498, 0.2855], ["O", 0.2844, 0.884, 0.3656]]}, "structure_after_r2scan": {"lattice_angstrom": [[11.707, 0.233, -0.118], [0.233, 12.198, -0.241], [-0.118, -0.241, 12.054]], "sites_fractional": [["O", 0.4992, 0.0813, 0.123], ["O", 0.3049, 0.5942, 0.3202], ["Ge", 0.0028, 0.1751, 0.1297], ["O", 0.866, 0.123, 0.4195], ["Ge", 0.3539, 0.5808, 0.7663], ["O", 0.8304, 0.3861, 0.4684], ["O", 0.6684, 0.2257, 0.4892], ["Al", 0.2793, 0.4258, 0.5833], ["Al", 0.7987, 0.514, 0.4088], ["O", 0.7626, 0.6579, 0.3865], ["O", 0.387, 0.3236, 0.5268], ["O", 0.0036, 0.2398, 0.8164], ["Ge", 0.4267, 0.8388, 0.3682], ["Al", 0.184, 0.6163, 0.4007], ["O", 0.1866, 0.7307, 0.5011], ["Al", 0.507, 0.9644, 0.8562], ["O", 0.9506, 0.3135, 0.1232], ["O", 0.8589, 0.6631, 0.7696], ["O", 0.4859, 0.8687, 0.9668], ["Al", 0.942, 0.2962, 0.7015], ["O", 0.9788, 0.5632, 0.0996], ["O", 0.8808, 0.4942, 0.2849], ["O", 0.7844, 0.589, 0.9621], ["Ge", 0.6015, 0.1317, 0.5868], ["O", 0.2247, 0.7854, 0.9381], ["O", 0.483, 0.0953, 0.501], ["Al", 0.118, 0.9074, 0.693], ["O", 0.9625, 0.768, 0.9443], ["N", 0.3263, 0.1766, 0.3251], ["N", 0.4519, 0.5302, 0.1343], ["O", 0.5905, 0.6849, 0.0673], ["Al", 0.1006, 0.4731, 0.8165], ["Ge", 0.1911, 0.8741, 0.4879], ["O", 0.0184, 0.615, 0.589], ["O", 0.5084, 0.3123, 0.243], ["O", 0.7166, 0.4316, 0.13], ["Al", 0.7353, 0.6628, 0.8459], ["Ge", 0.6436, 0.5675, 0.6249], ["O", 0.8399, 0.3699, 0.9345], ["O", 0.1412, 0.1792, 0.1817], ["Al", 0.6251, 0.3926, 0.2406], ["O", 0.003, 0.1558, 0.9877], ["Ge", 0.5754, 0.0028, 0.2191], ["O", 0.6502, 0.9978, 0.8615], ["O", 0.6244, 0.6278, 0.7559], ["O", 0.5909, 0.4509, 0.9348], ["Ge", 0.1279, 0.2375, 0.5481], ["O", 0.1139, 0.7658, 0.7325], ["Ge", 0.615, 0.6423, 0.389], ["O", 0.1796, 0.3431, 0.6362], ["Al", 0.1028, 0.5204, 0.0282], ["O", 0.2197, 0.5381, 0.521], ["Al", 0.8591, 0.8769, 0.9258], ["Ge", 0.3777, 0.0868, 0.0285], ["O", 0.4112, 0.603, 0.896], ["O", 0.0761, 0.5954, 0.9029], ["O", 0.6409, 0.4958, 0.3502], ["N", 0.5113, 0.7183, 0.3084], ["O", 0.2745, 0.3824, 0.2201], ["Ge", 0.9449, 0.0393, 0.3326], ["Al", 0.9469, 0.6146, 0.2394], ["O", 0.2225, 0.1784, 0.9045], ["O", 0.5697, 0.6466, 0.5278], ["O", 0.4838, 0.8823, 0.7386], ["O", 0.9759, 0.4476, 0.7277], ["Al", 0.901, 0.6617, 0.0222], ["Ge", 0.3088, 0.5182, 0.1972], ["O", 0.4298, 0.0798, 0.8965], ["N", 0.1112, 0.3888, 0.9478], ["O", 0.2164, 0.5693, 0.0988], ["Ge", 0.9124, 0.5746, 0.668], ["O", 0.6663, 0.0804, 0.297], ["O", 0.0962, 0.0393, 0.3512], ["Al", 0.3249, 0.8458, 0.0225], ["Ge", 0.7359, 0.3406, 0.5634], ["Al", 0.1576, 0.6535, 0.6255], ["N", 0.614, 0.4277, 0.6003], ["O", 0.0607, 0.6332, 0.3244], ["O", 0.7909, 0.5621, 0.5781], ["O", 0.096, 0.0017, 0.7964], ["O", 0.8687, 0.9374, 0.0566], ["O", 0.2054, 0.5505, 0.7404], ["O", 0.3473, 0.6908, 0.6748], ["Al", 0.8418, 0.3781, 0.2018], ["Ge", 0.6149, 0.8185, 0.03], ["O", 0.4598, 0.834, 0.5112], ["Al", 0.2509, 0.3029, 0.9653], ["Ge", 0.171, 0.1597, 0.322], ["O", 0.2441, 0.1373, 0.5339], ["O", 0.2892, 0.9828, 0.057], ["O", 0.7259, 0.7937, 0.9267], ["Ge", 0.3994, 0.8234, 0.6402], ["O", 0.8663, 0.728, 0.1585], ["N", 0.7049, 0.0272, 0.6134], ["O", 0.8947, 0.9076, 0.2989], ["O", 0.5392, 0.2258, 0.6825], ["O", 0.0694, 0.9276, 0.5514], ["O", 0.9999, 0.2092, 0.5979], ["O", 0.8612, 0.9348, 0.7966], ["O", 0.3557, 0.3958, 0.9404], ["Al", 0.1015, 0.7383, 0.8792], ["Al", 0.0935, 0.1269, 0.8636], ["Al", 0.7312, 0.4531, 0.9853], ["Ge", 0.3688, 0.1834, 0.4718], ["O", 0.3731, 0.7749, 0.1377], ["O", 0.7463, 0.2988, 0.277], ["O", 0.3382, 0.2255, 0.0787], ["O", 0.3943, 0.4594, 0.6859], ["N", 0.666, 0.8909, 0.1539], ["O", 0.7971, 0.2946, 0.6836], ["O", 0.2664, 0.8981, 0.6252], ["Al", 0.7419, 0.1822, 0.361], ["Al", 0.9713, 0.3068, 0.9508], ["O", 0.1123, 0.2694, 0.4056], ["O", 0.9111, 0.1049, 0.2054], ["Al", 0.4947, 0.353, 0.639], ["Ge", 0.4572, 0.4889, 0.9819], ["Ge", 0.8238, 0.8743, 0.1734], ["Ge", 0.4789, 0.677, 0.1639], ["Ge", 0.7368, 0.9972, 0.748], ["Ge", 0.3725, 0.2691, 0.2197], ["O", 0.4742, 0.9528, 0.3069], ["O", 0.2764, 0.8787, 0.3714]]}, "run_times": ["r²SCAN and HSE06 on the channel's crystal in our DFT code (4 atoms): 11 s on 16 vCPUs (Intel Xeon).", "melt, quench and vibrations of the glass with PET-MAD, 6 runs (123 atoms): 3,358 to 3,711 s each on 4 vCPUs (AMD EPYC).", "r²SCAN relaxation of the glass in our DFT code, 6 runs (123 atoms): 245 to 527 s each on 16 vCPUs (AMD EPYC, Intel Xeon).", "levels of the glass in our DFT code, once with HSE06 and twice with dielectric-dependent PBE0, 6 runs (123 atoms): 474 to 824 s each on 16 vCPUs (AMD EPYC, Intel Xeon).", "melt and quench of the insulator on the channel with PET-MAD, 10 runs (304 atoms): 665 to 2,648 s each on 16 vCPUs (AMD EPYC, Intel Xeon).", "r²SCAN relaxation of the stack in our DFT code, 10 runs (394 atoms): 432 to 2,229 s each on 16 vCPUs (AMD EPYC, Intel Xeon)."]}